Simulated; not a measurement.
{"formula": "Y3Zr3TaN8", "space_group": "R-3m", "property": "orbital make-up of the electronic states", "method": {"name": "r²SCAN, with Löwdin's projections of the states", "program": "our DFT code", "known_error": "In our tests on 61 crystals, our DFT code and VASP agreed within 0.05 eV on a centre and 1 point on a share nine times in ten, but another choice of orbitals often changes a share by 10 to 60% of itself, and typically moves a centre by 0.1 eV, or by 0.3 for an early metal's d and 0.7 for a metal's p."}, "notes": ["Our DFT code projects the states on free atoms' orbitals, made orthogonal by Löwdin's method, and our own script averages over energy, so counts and shares are approximate.", "A shell's centre is the mean energy of the middle 80% of its filled states, over all its element's atoms, and its marks are the means around their 10% and 90% points. Its count includes its share of the bonds, so a formally empty shell has one too.", "What a shell has below the lowest energy that is counted, as in the 2s bands of N, O and F, is left out, so its count can be short.", "Energies are from the Fermi level, and states are counted down to −12 eV. A shell may have gaps between its marks, so its centre is a mean and needn't be a level. Weight in a distant band can pull a mark far out, and the centre too.", "Densities of states are of both spins, and are converged to about 5%, except beside narrow peaks and in dips. Those at the Fermi level are averaged over about 0.1 eV, so beside a steep edge they take in its tail.", "The rest of the states lies in shells that aren't named, such as most elements' outer s, or in no orbital, as between the atoms. Most metals' empty p shells aren't projected on, so their neighbours' counts and shares take in part of that weight.", "The d shell of Y is wide enough to take in part of the neighbours' states, so its weight in the filled states and at the Fermi level can be too high.", "These states are calculated without spin–orbit coupling, which would split Ta 5d."], "structure": {"cell": {"a": 6.517, "c": 16.546}, "sites": [["Y", "9d", 0.5, 0, 0.5], ["Zr", "9e", 0.5, 0, 0], ["Ta", "3a", 0, 0, 0], ["N", "6c", 0, 0, 0.2558], ["N", "18h", 0.1568, 0.8432, 0.0713]], "relaxed_in": "r²SCAN", "starting_structure": "a calculated one from the Alexandria database"}, "values": {"filled_shells": {"Y 4d": {"electrons_per_atom": 1.5, "centre_eV": -3.89, "lower_mark_eV": -5.7, "upper_mark_eV": -0.9}, "Zr 4d": {"electrons_per_atom": 2.2, "centre_eV": -4.24, "lower_mark_eV": -5.8, "upper_mark_eV": -1.1}, "Ta 5d": {"electrons_per_atom": 2.7, "centre_eV": -5.01, "lower_mark_eV": -6.1, "upper_mark_eV": -3.6}, "N 2p": {"electrons_per_atom": 4.1, "centre_eV": -4.12, "lower_mark_eV": -5.7, "upper_mark_eV": -2.5}}, "states_at_the_fermi_level_per_eV_per_atom": 0.16, "mean_states_per_eV_per_atom_in_ranges_from_the_fermi_level": {"−1.5 to 0 eV": 0.089, "−0.3 to 0 eV": 0.15, "0 to 0.3 eV": 0.19, "0 to 1.5 eV": 0.28}, "shares_at_the_fermi_level_percent": {"Zr 4d": 43, "Y 4d": 30, "N 2p": 19, "Ta 5d": 5, "the rest": 3}, "states_at_the_fermi_level_per_eV_per_atom_of_its_element": {"Y 4d": 0.24, "Zr 4d": 0.35, "Ta 5d": 0.13, "N 2p": 0.057}}, "ground_state": {"method": "r²SCAN", "program": "our DFT code", "energy_above_hull_meV_per_atom": 41, "magnetic_order": "none"}, "notes_on_the_results": {"notes": ["Within 1.5 eV of the Fermi level the density of states, per eV and atom and averaged over about 0.1 eV, is highest (0.50) at +1.20 eV. Within 1.5 eV of the Fermi level it is lowest (0.003) at the lower end of that range."]}, "run_times": {"this_property": ["Our DFT code, r²SCAN single point with density of states (15 atoms, 7×7×7 k-mesh, 12×12×12 k-mesh for the density of states): 23 s on 16 vCPUs (AMD EPYC)."]}}